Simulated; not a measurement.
{"subject": "Segregation of P to the coincidence interface of Cu(111) with Ti(0001)", "series": ["Guests at the coincidence interface of Cu(111) with Ti(0001), in which the guest changes", "P at the interfaces of Cu (fcc), in which the other material or the faces that meet changes"], "method": "Plane-wave PAW r²SCAN, at a cutoff of 450 eV, with no spin–orbit coupling, zero-point energy or entropy. The periodic cell has 120 sites and one guest for every 0.66 nm² of the interface, 8.8 Å from its images. Its size is fixed, and its second interface, whose atoms are held, is 14.7 Å away across the Cu. The learned potential PET-MAD proposed forms at the interface from 47 starts. r²SCAN relaxed 7 of those forms, mostly the likeliest to be lowest. The perfect crystal, in a cell of 108 sites, was searched likewise. The starts had the guest both on sites and in holes, and an atom that it replaces goes to the perfect crystal. A guest beside a vacancy wasn't tried, and a large one may lie lower there. Nor was it tried on the sites of the Ti or inside that, where it may lie lower. Relaxations ran to 0.015 eV/Å, looser than the program's default, on 6 k-points with a Gaussian smearing of 0.25 eV. Each energy is a single point on 35 k-points, at a smearing of 0.15 eV, with a search for lower electronic states, extrapolated to no smearing. In those the program solves a few k-points and interpolates to the rest, which isn't its default, and the search's trials take a coarser mesh. The other cells' meshes are about as dense. The other methods are such single points on r²SCAN's lowest structures, scaled to their own volume of Cu: PBEsol (360 eV, lengths × 0.9964) and RPBE (360 eV, lengths × 1.0269). Neighbours are an element's atoms up to 1.25 times as far as its nearest. A Bader charge is left out where the program warned that the basins are ill-defined. A segregation energy is a form's energy less that of the guest's lowest form in the perfect crystal, so a negative one means that the interface binds it. Whether the guest would dissolve or precipitate isn't tested.", "known_errors": "In our tests on 6 cases at interfaces, twice the area moved the lowest segregation energy by 0.04 eV on average (8% of the mean size, and at most 0.11 eV), and the change in the work of separation by 0.07 eV on average (8% of the mean size, and at most 0.18 eV). Harder searches on other potentials found a form over 0.05 eV lower, in the bulk or at the interface, in none of 20 random cases, and on the faces in 4 of 20. None of those tests had a compound wire or SiO2. ", "lab_check": "Too few measurements could be compared to pass or fail our segregation energies at interfaces. Against the only one, a loosely measured enthalpy at Al's interface with Al₂O₃, r²SCAN bound the guest too weakly, by 57% of the measured size.", "clean_interface": {"method": "r²SCAN", "surface_cells_of_wire_and_partner": [4, 3], "angle_between_their_shortest_lattice_vectors_deg": 30.0, "wire_strain_percent": 0, "partner_principal_strains_percent": [-0.6, -0.6], "wire_thickness_A": 14.7, "partner_thickness_A": 9.2, "wire_atoms_in_a_full_layer": 12, "wire_atoms_added_at_the_interface": 0, "wires_outer_layers": [{"atoms": 12, "spacing_from_the_partners_first_layer_A": 2.27}], "pairs_across_the_interface": {"Cu-Ti": {"shortest_A": 2.49, "within_3.5_A": {"pairs_per_nm2": 54.2, "mean_A": 2.88}}}, "work_of_separation_J_m2": 3.37, "work_of_parting_one_layer_within_the_wire_J_m2": 2.93, "found_by": "learned potentials' searches over translations and the number of the wire's atoms, with the lowest forms relaxed in r²SCAN. The orientation and termination were chosen, and the interface was kept sharp."}, "in_the_perfect_crystal": [{"form": "in place of Cu", "r²SCAN": {"site_without_the_guest": {"neighbours": "12 Cu at a mean 2.53 Å", "Voronoi_volume_A3": 11.4}, "guest_to_neighbours_A": {"Cu": [2.53, 2.53, 2.53, 2.53, 2.53, 2.53, 2.53, 2.53, 2.53, 2.53, 2.53, 2.53]}, "guest_Voronoi_volume_A3": 11.4, "largest_move_of_the_host_A": 0.03, "guest_Bader_charge_e": -0.57}}], "at_the_interface": [{"form": "in place of Cu, 1.1 Å from the plane", "such_places_per_nm2": 4.52, "r²SCAN": {"site_without_the_guest": {"neighbours": "9 Cu at a mean 2.55 Å and 3 Ti at a mean 2.75 Å", "Voronoi_volume_A3": 12.3}, "guest_to_neighbours_A": {"Cu": [2.34, 2.34, 2.35, 2.68, 2.68, 2.69, 2.69, 2.7, 2.71], "Ti": [2.64, 2.65, 2.65]}, "guest_Voronoi_volume_A3": 12.0, "largest_move_of_the_host_A": 0.09, "segregation_energy_eV": -0.74}}, {"form": "in place of Cu, 1.1 Å from the plane (the roomiest site)", "such_places_per_nm2": 13.55, "r²SCAN": {"site_without_the_guest": {"neighbours": "9 Cu at a mean 2.54 Å and 1 Ti at a mean 2.49 Å", "Voronoi_volume_A3": 12.5}, "guest_off_that_site_A": 0.4, "guest_to_neighbours_A": {"Cu": [2.28, 2.5, 2.5, 2.54, 2.54, 2.54, 2.78], "Ti": [2.47, 2.77, 2.77]}, "guest_Voronoi_volume_A3": 12.4, "largest_move_of_the_host_A": 0.23, "segregation_energy_eV": -0.61}}, {"form": "interstitial, 0.5 Å from the plane, towards the Ti", "such_places_per_nm2": 13.55, "r²SCAN": {"nearest_site_of_the_clean_cell_A": 1.5, "guest_to_neighbours_A": {"Cu": [2.22, 2.25, 2.64], "Ti": [2.28, 2.29, 2.42, 2.51, 2.66]}, "guest_Voronoi_volume_A3": 11.4, "largest_move_of_the_host_A": 0.8, "segregation_energy_eV": -0.14}}, {"form": "interstitial, 0.5 Å from the plane, towards the Ti", "such_places_per_nm2": 13.55, "r²SCAN": {"nearest_site_of_the_clean_cell_A": 1.5, "guest_to_neighbours_A": {"Cu": [2.23, 2.26, 2.62], "Ti": [2.28, 2.29, 2.42, 2.51, 2.66]}, "guest_Voronoi_volume_A3": 11.4, "largest_move_of_the_host_A": 0.8, "segregation_energy_eV": -0.13}}, {"form": "in place of Cu, 3.2 Å from the plane (the tightest site)", "such_places_per_nm2": 13.55, "r²SCAN": {"site_without_the_guest": {"neighbours": "12 Cu at a mean 2.54 Å", "Voronoi_volume_A3": 11.5}, "guest_to_neighbours_A": {"Cu": [2.47, 2.49, 2.5, 2.51, 2.51, 2.52, 2.53, 2.54, 2.55, 2.58, 2.61, 2.63]}, "guest_Voronoi_volume_A3": 11.5, "largest_move_of_the_host_A": 0.06, "segregation_energy_eV": -0.13}}, {"form": "interstitial, 0.7 Å from the plane", "such_places_per_nm2": 4.52, "r²SCAN": {"nearest_site_of_the_clean_cell_A": 1.52, "guest_to_neighbours_A": {"Cu": [2.24, 2.24, 2.25, 2.34, 2.61, 2.63, 2.64], "Ti": [2.55, 2.56, 2.56]}, "guest_Voronoi_volume_A3": 11.0, "largest_move_of_the_host_A": 0.8, "segregation_energy_eV": -0.1}}], "lowest_form": {"segregation_energy_eV": {"r²SCAN": -0.74, "PBEsol": -0.68, "RPBE": -0.66}, "agreement": "The methods agree on the sign. In r²SCAN, PBEsol and RPBE the interface binds the guest. They span 0.08 eV, or 11% of the largest."}, "cohesion": {"method": "The cell is parted between its two materials by 13 Å of vacuum, with a dipole correction, and relaxed. The change in the work of separation is the guest's energy on the faces less that in its lowest form at the interface (Rice and Wang's measure), so a positive one strengthens it and a negative one embrittles it. This is ideal brittle parting, with no plasticity, and it matters only as far as the guest gathers there. r²SCAN relaxed 4 of the potential's forms on the faces. The two materials stay joined at the cell's second interface.", "lab_check": "This sort missed its lab check, of the sign of a guest's effect on adhesion. With the guest in the lowest form that counted on either face, r²SCAN (in some cases r²SCAN+rVV10) had the right sign in 12 of 13 cases where it lowers a measured adhesion, and in 6 of 11 where it raises one (3 of 11 before we found values on oxides' faces unsound, and stopped counting them). With the guest kept on the wire's face those were 9 of 13 and 9 of 11. Most of the measurements are loose, and a bare face can be far more reactive than a real one.", "doubts": ["Some of these results are doubtful; see the notes after them."], "with_the_guest_on_the_face_of_the_wire": {"form": "in place of Cu, in the outermost plane of the face of Cu", "r²SCAN": {"site_without_the_guest": {"neighbours": "9 Cu at a mean 2.52 Å"}, "guest_to_neighbours_A": {"Cu": [2.5, 2.51, 2.51, 2.51, 2.51, 2.51, 2.52, 2.52, 2.52]}, "largest_move_of_the_host_A": 0.05, "guest_Bader_charge_e": -0.61, "change_in_work_function_eV": -0.09, "segregation_energy_eV": -1.02}, "change_in_work_of_separation_eV_per_guest": {"r²SCAN": -0.28, "PBEsol": -0.22, "RPBE": -0.14}, "at_this_coverage": {"r²SCAN": {"J_m2": -0.07, "percent_of_the_clean_work": -2.0}}, "agreement": "The methods agree on the sign. In r²SCAN, PBEsol and RPBE it lowers the work of this parting, which isn't the easiest. They span 0.14 eV, or 50% of the largest."}, "with_the_guest_on_the_face_of_the_other_material": {"form": "added, 1.6 Å beyond the outermost plane of the face of Ti", "r²SCAN": {"guest_to_neighbours_A": {"Ti": [2.38, 2.38, 2.67, 2.7]}, "largest_move_of_the_host_A": 0.36, "change_in_work_function_eV": 0.45, "segregation_energy_eV": -2.23}, "change_in_work_of_separation_eV_per_guest": {"r²SCAN": -1.49, "PBEsol": -1.32, "RPBE": -1.56}, "at_this_coverage": {"r²SCAN": {"J_m2": -0.36, "percent_of_the_clean_work": -10.7}}, "agreement": "The methods agree on the sign. In r²SCAN, PBEsol and RPBE it lowers the work of separation of the interface. They span 0.24 eV, or 15% of the largest."}, "notes_on_the_results": {"doubts": ["In r²SCAN, PBEsol and RPBE, on the faces, the cell without the guest is magnetic, and the guest can change its moments.", "The clean Cu parts more easily within itself, so this isn't where the joint would break, and its own atoms may also gain by staying on the other face."]}}, "structure": {"about": "The lowest form at the interface, relaxed in r²SCAN, in Å, from the guest outwards. The interface is normal to z.", "cell": [[7.585, 4.379, 0.0], [-7.585, 4.379, 0.0], [0.0, 0.0, 23.902]], "atoms": "P 0.00 0.00 0.00; Cu -1.16 2.03 -0.18; Cu -1.16 -2.03 -0.18; Cu 2.34 -0.01 -0.18; Ti 0.83 1.40 2.09; Ti -1.63 0.00 2.09; Ti 0.81 -1.43 2.08; Cu -2.68 -0.01 -0.19; Cu -1.27 0.69 -2.26; Cu 0.05 -1.46 -2.26; Cu 1.34 2.33 -0.19; Cu 1.25 0.76 -2.27; Cu 1.37 -2.33 -0.19; Cu -2.54 -1.47 -2.29; Cu 0.01 2.94 -2.29; Cu 2.56 -1.47 -2.29; Ti -1.71 2.98 2.11; Ti 3.45 -0.02 2.11; Ti -1.73 -2.98 2.11; Ti 0.00 -0.01 4.37; Cu 3.87 2.06 -0.20; Cu 3.87 -2.08 -0.20; Cu -2.47 2.92 -2.26; Cu -1.28 -3.61 -2.26; Cu 3.78 0.68 -2.26; Cu -3.80 0.74 -2.28; Cu -1.25 -0.74 -4.33; Cu 0.00 1.45 -4.33; Cu 1.28 -0.73 -4.33; Ti -4.23 -1.42 2.07; Ti -4.24 1.41 2.07; Cu -5.04 -0.01 -0.14; Cu 5.07 -0.01 -0.11; Ti 0.00 2.91 4.31; Ti 2.54 1.46 4.31; Ti -2.54 1.46 4.30; Ti 2.52 -1.47 4.31; Ti -2.53 -1.47 4.31; Cu -2.52 1.46 -4.32; Ti 0.00 -2.93 4.30; Cu 0.01 -2.92 -4.32; Cu 2.54 1.45 -4.32; Cu -5.02 -1.46 -2.28; Cu -3.78 -0.73 -4.35; Cu 3.81 -0.74 -4.34; Cu 0.01 -0.01 -6.40; Ti -5.05 -0.01 4.35; Ti 5.06 -0.01 4.39; Cu -6.32 0.70 -2.28; Cu 5.05 1.45 -4.34; Cu -5.05 1.45 -4.35; Cu -1.26 2.18 -6.39; Cu -2.52 0.00 -6.40; Cu 1.27 2.18 -6.39; Cu -1.26 -2.20 -6.39; Cu 2.53 -0.01 -6.39; Cu 1.27 -2.19 -6.40; Ti 0.85 1.44 6.74; Ti -1.67 -0.01 6.74; Ti 0.84 -1.46 6.74; Ti -6.69 -0.02 2.07; Cu 7.46 0.00 -0.20; Ti -1.68 2.91 6.75; Ti 3.38 -0.01 6.75; Ti -1.68 -2.93 6.75; Cu -6.31 -0.73 -4.35; Cu 6.33 -0.72 -4.34; Cu -3.78 2.18 -6.40; Cu 3.79 2.18 -6.40; Ti -4.21 1.44 6.74; Ti -4.21 -1.46 6.74; Cu -5.05 -0.01 -6.41; Cu 5.06 -0.01 -6.41; Cu -1.26 0.72 -8.47; Cu 1.27 0.72 -8.47; Cu 0.00 -1.47 -8.47; Cu 0.00 2.91 -8.45; Cu -2.53 -1.47 -8.45; Cu 2.53 -1.47 -8.45; Ti 0.00 -0.01 8.99; Cu -2.52 2.91 -8.47; Cu -3.79 0.72 -8.47; Cu 2.53 2.91 -8.47; Cu 3.79 0.72 -8.47; Cu -1.26 -3.65 -8.47; Ti 0.00 2.91 8.97; Ti -2.53 1.45 8.97; Ti 2.53 1.45 8.97; Ti -2.53 -1.47 8.97; Ti 0.00 -2.93 8.97; Ti 2.53 -1.47 8.97; Ti -6.73 -0.01 6.74; Cu -7.58 0.00 -6.40; Ti -5.05 -0.01 8.99; Ti 5.06 -0.01 8.99; Cu -6.32 0.73 -8.47; Cu 0.00 1.47 -10.52; Cu -1.28 -0.75 -10.51; Cu 1.28 -0.75 -10.52; Cu -2.52 1.45 -10.56; Cu 2.53 1.45 -10.56; Cu 0.00 -2.93 -10.56; Cu -1.24 3.63 -10.51; Cu 1.25 3.63 -10.51; Cu -3.77 -0.75 -10.52; Cu 3.78 -0.75 -10.51; Cu -2.52 -2.91 -10.52; Cu 2.53 -2.91 -10.52; Cu 0.00 -0.01 11.43; Cu -1.26 2.18 11.22; Cu 2.52 -0.01 11.22; Cu 1.27 2.19 11.22; Cu -1.26 -2.19 11.22; Cu -2.53 -0.01 11.22; Cu 1.27 -2.20 11.22; Cu 0.00 4.37 11.22; Cu -3.79 2.19 11.22; Cu 3.80 2.18 11.22; Cu -5.05 -0.01 11.43; Cu 5.06 -0.01 11.43"}, "run_times": ["relaxations with the learned potential PET-MAD, which propose the guest's sites, 3 runs (108 to 120 atoms): 121 to 243 s each on 16 vCPUs (AMD EPYC).", "r²SCAN relaxation, 17 runs (108 to 121 atoms): 95 to 1,551 s each on 8 vCPUs (AMD EPYC, Intel Xeon).", "r²SCAN single point, with a search for lower electronic states, in the DFT code, 2 runs (108 to 120 atoms): 354 to 780 s each on 16 vCPUs (AMD EPYC).", "r²SCAN single point, with a search for lower electronic states, in the DFT code, 2 runs (108 to 120 atoms): 32 to 118 s each on one H200.", "PBEsol stresses of the perfect crystal, for its lattice, in the DFT code (1 atoms): 4 s on 16 vCPUs (AMD EPYC).", "PBEsol single point, with a search for lower electronic states, in the DFT code, 2 runs (108 atoms): 319 to 472 s each on 8 vCPUs (AMD EPYC).", "RPBE stresses of the perfect crystal, for its lattice, in the DFT code (1 atoms): 5 s on 16 vCPUs (AMD EPYC).", "RPBE single point, with a search for lower electronic states, in the DFT code, 2 runs (108 atoms): 466 to 474 s each on 8 vCPUs (AMD EPYC).", "r²SCAN single point, with a search for lower electronic states, in the DFT code, 9 runs (120 to 121 atoms): 56 to 146 s each on one H100.", "PBEsol single point, with a search for lower electronic states, in the DFT code, 4 runs (120 to 121 atoms): 28 to 75 s each on one H100.", "PBEsol single point, with a search for lower electronic states, in the DFT code, 2 runs (120 atoms): 21 to 31 s each on one H200.", "RPBE single point, with a search for lower electronic states, in the DFT code, 4 runs (120 to 121 atoms): 26 to 84 s each on one H100.", "RPBE single point, with a search for lower electronic states, in the DFT code, 2 runs (120 atoms): 23 to 26 s each on one H200.", "r²SCAN relaxation (120 atoms): 27 s on one H200.", "r²SCAN relaxation, 5 runs (120 to 121 atoms): 25 to 48 s each on one H100."]}